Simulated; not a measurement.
{"formula": "ZnGa2O4", "space_group": "Fd-3m", "property": "relaxed structure and ground state", "method": {"name": "r²SCANh", "program": "dft", "in_general": "The crystal is relaxed with density functional theory in a plane-wave PAW code, using r²SCANh, a hybrid of r²SCAN with a tenth of exact exchange, with spin. DFT starts from a learned potential's guess (PET-MAD or PET-OMat) where that lies near the starting structure, and from the starting structure too where the guess goes far. A few collinear magnetic orders are tried wherever a moment survives, and the relaxation keeps the starting symmetry unless such an order lowers it. All this is at 0 K, for perfectly ordered crystals, without zero-point energy, spin–orbit coupling, a Hubbard U or long-range dispersion forces. Here r²SCAN relaxes each crystal first and searches its magnetic orders. r²SCANh then relaxes it again on a coarser k-mesh, and its energy is corrected to the usual mesh by the change that r²SCAN shows between the two. That leaves an error of about 2 meV per atom in an insulator, and up to 20 in a metal. Where both functionals give a crystal no moments and a gap of over 0.15 eV, and r²SCAN shows that the coarser mesh displaces its structure, that is corrected in the same way."}, "structure": {"origin_choice": 2, "cell": {"a": 8.304}, "sites": [["Zn", "8a", 0.125, 0.125, 0.125], ["Ga", "16d", 0.5, 0.5, 0.5], ["O", "32e", 0.2617, 0.2617, 0.2617]], "relaxed_in": "r²SCANh", "starting_structure": "a calculated one from the Materials Project", "before_relaxation": {"space_group": "Fd-3m", "origin_choice": 2, "cell": {"a": 8.342}, "sites": [["Zn", "8a", 0.125, 0.125, 0.125], ["Ga", "16d", 0.5, 0.5, 0.5], ["O", "32e", 0.2615, 0.2615, 0.2615]]}}, "values": {"volume_Å3_per_atom": 10.22, "density_g_per_cm3": 6.24, "formation_energy_eV_per_atom": -2.041, "band_gap_eV": 4.22, "least_direct_gap_eV": 4.41, "magnetic_order": "none"}, "notes_on_the_results": {"notes": ["Relaxed ZnGa₂O₄: space group Fd-3m, 14 atoms in the primitive cell, 10.22 Å³ per atom, 6.24 g/cm³", "Neighbours: Zn has 4 O at 1.97 Å [ZnO₄ tetrahedron]. Ga has 6 O at 1.98 Å [GaO₆ octahedron, angles 84 to 96°]. O has 1 Zn at 1.97 Å and 3 Ga at 1.98 Å. The shortest Ga–Ga distance is 2.94 Å, Zn–Ga 3.44 Å and Zn–Zn 3.60 Å.", "Formation energy: −2.041 eV per atom, from hcp Zn (space group P6_3/mmc), α-Ga (space group Cmce) and O₂ molecules.", "Magnetism: no moments.", "r²SCAN had relaxed the crystal to 10.31 Å³ per atom.", "Band gap (r²SCANh): 4.22 eV, indirect, from a point near k = (0.56, 0.56, 0) to Γ. The least direct gap is 4.41 eV, at Γ. On this structure r²SCAN's gap is 3.30 eV, and its least direct gap is 3.49 eV. Here k is in the reciprocal axes of the conventional cell."]}, "run_times": {"this_calculation": ["r²SCAN single point, 4 runs (14 atoms): from 2 s (3×3×3 k-mesh) to 11 s (4×4×4 k-mesh, spin-polarised) on 4 vCPUs (Intel Xeon), summing to 23 s.", "r²SCAN relaxation (14 atoms, 4×4×4 k-mesh, 4 steps): 6 s on 4 vCPUs (AMD EPYC).", "r²SCANh relaxation (14 atoms, 3×3×3 k-mesh, 4 steps): 48 s on 16 vCPUs (Intel Xeon).", "r²SCAN single point with band energies, 2 runs (14 atoms, 4×4×4 k-mesh): 4 s (bands at 9 k-points) and 5 s (bands at 33 k-points) on 4 vCPUs (Intel Xeon).", "r²SCANh single point with band energies (14 atoms, 4×4×4 k-mesh, bands at 1 k-point): 33 s on 16 vCPUs (Intel Xeon).", "Together these used 24 vCPU-minutes."]}}